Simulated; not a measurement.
{"formula": "SrSc2Se4", "space_group": "P2/m", "property": "spin–orbit splittings at the band edges", "method": {"name": "r²SCAN with spin–orbit coupling", "program": "dft", "known_error": "In our tests on 11 semiconductors with no atom heavier than tellurium, r²SCAN's split-off energies were typically 5% under the measured ones (in Carrier and Wei, arXiv:cond-mat/0403409), while its gaps are usually too narrow, and its spin splittings have had only one test against measurement (Sakano et al., arXiv:1205.3005)."}, "notes": ["The bands, and so the gap, were made self-consistent with spin–orbit coupling, with no atom moved.", "The crystal has an inversion, which with time reversal keeps every level twofold, so no band's spins are split."], "caution": "Some of these results are doubtful; see the notes after them.", "values": {"r²SCAN_gap_without_the_coupling_eV": 1.11, "r²SCAN_gap_with_the_coupling_eV": 1.02, "valence_top_at": "Γ", "conduction_bottom_at": "Γ", "valence_spin_splitting_meV": 0, "valence_spin_splitting_coefficient_α_eV_Å": 0, "conduction_spin_splitting_meV": 0, "conduction_spin_splitting_coefficient_α_eV_Å": 0}, "structure": {"cell": {"a": 6.653, "b": 3.971, "c": 7.437, "beta": 107.2}, "sites": [["Sr", "1a", 0, 0, 0], ["Sc", "1f", 0, 0.5, 0.5], ["Sc", "1g", 0.5, 0, 0.5], ["Se", "2m", 0.2393, 0, 0.7101], ["Se", "2n", 0.2679, 0.5, 0.2836]], "relaxed_in": "r²SCAN+rVV10", "starting_structure": "a calculated one, made by putting other elements into a structure from the Materials Project or the Crystallography Open Database and relaxing it with the learned potential PET-OMat"}, "ground_state": {"method": "r²SCAN+rVV10", "program": "dft", "energy_above_hull_meV_per_atom": 44, "magnetic_order": "none"}, "notes_on_the_results": {"notes": ["Without the coupling, the valence edge at Γ has three levels within 523 meV. With it, the second pair of levels there lies 238 meV lower than the first, and the third 702 meV lower. The closest fit to one threefold level has a split-off energy of 407 meV. That doesn't count as a value, since levels so far apart may be unrelated, and fit by chance.", "Without the coupling, the conduction edge isn't a threefold level that lies clear of the other bands, so it gets no split-off energy.", "The remaining notes are on the crystal's structure and ground state.", "The crystal lies 44 meV per atom above another structure of this formula, one built by analogy with a form of SrLu₂Se₄, in space group Pnma.", "At its size, the gap in r²SCAN+rVV10 is typically 20 to 40% too narrow, by our tests, and can be under half the real one."]}, "run_times": {"this_property": ["r²SCAN single point, 2 runs (7 atoms): 7 s (50 k-points) and 13 s (210 k-points) on 4 vCPUs (AMD EPYC).", "r²SCAN single point with band energies, 2 runs (7 atoms, 50 k-points): 9 s (bands at 22 k-points) and 18 s (bands at 120 k-points) on 4 vCPUs (AMD EPYC).", "r²SCAN+SOC single point with band energies (7 atoms, 50 k-points, with a search for the band edges over many further k-points): 10 s on 16 vCPUs (AMD EPYC).", "Together these used 5.8 vCPU-minutes."]}}